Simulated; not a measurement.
{"formula": "BaCrN2", "space_group": "Cmce", "property": "electric field gradients and quadrupole couplings", "method": {"name": "r²SCAN", "program": "dft", "known_error": "In our tests on 74 crystals, none a known magnet or with a U, 83 quadrupole couplings lay typically 10% from the measured ones, but small ones can be far off, and in four salts with nearly degenerate d orbitals Fe's Mössbauer splittings were mostly 1.6 to 3 times too large."}, "notes": ["The gradients are for atoms at rest. Vzz is the tensor's principal value of largest size. A coupling is the size of eQVzz/h, for the isotope's tabulated quadrupole moment Q (Stone, IAEA, INDC(NDS)-0833, 2021). A site's number counts its element's sites in the structure's order.", "The gradients are those of the magnetic state, whose order, uneven filling of the orbitals or slight distortion can give a site a gradient or an asymmetry that the structure's symmetry forbids. Where it makes a site's atoms differ, the largest is given. An NQR line leaves out the hyperfine field of that order, which would split it.", "The remaining notes are on the crystal's structure and ground state.", "r²SCAN can give a metal moments that are too large, or that the real one lacks, and can choose the wrong order."], "caution": "Some of these results are doubtful; see the notes after them.", "values": {"sites": {"Ba": {"Vzz_1e21_V_per_m2": -13.2, "asymmetry": 0.68, "isotope": "137Ba", "quadrupole_coupling_size_MHz": 75.2, "highest_NQR_line_MHz": 40.4}, "Cr": {"Vzz_1e21_V_per_m2": 3.22, "asymmetry": 0.33, "isotope": "53Cr", "quadrupole_coupling_size_MHz": 11.7, "highest_NQR_line_MHz": 5.93}, "N1": {"Vzz_1e21_V_per_m2": -2.42, "asymmetry": 0.11, "Vzz_axis": "at 19° to its shortest bond (to Cr)", "isotope": "14N", "quadrupole_coupling_size_MHz": 1.2, "highest_NQR_line_MHz": 0.932}, "N2": {"Vzz_1e21_V_per_m2": -1.5, "asymmetry": 0.68, "Vzz_axis": "at 38° to its shortest bond (to Cr)", "isotope": "14N", "quadrupole_coupling_size_MHz": 0.743, "highest_NQR_line_MHz": 0.684}}}, "structure": {"cell": {"a": 5.81, "b": 11.467, "c": 7.795}, "sites": [["Ba", "8f", 0, 0.1619, 0.067], ["Cr", "8f", 0, 0.0525, 0.6374], ["N", "8e", 0.25, 0.4007, 0.25], ["N", "8f", 0, 0.107, 0.4127]], "relaxed_in": "r²SCAN", "starting_structure": "a calculated one from the Materials Project"}, "ground_state": {"method": "r²SCAN", "program": "dft", "energy_above_hull_meV_per_atom": 29, "magnetic_order": "antiferromagnetic"}, "notes_on_the_results": {"notes": ["By Löwdin's projections, N1's p orbital along the axis of Vzz holds 1.37 electrons, and the two across it 1.36 each on average; N2's p orbital along the axis of Vzz holds 1.40 electrons, and the two across it 1.35 each on average. These counts move charge from anions to cations, so they compare only between sites with like neighbours, and to about 0.03 electron. In our tests an imbalance of under 0.2 electron followed the gradient poorly.", "At Ba and Cr, a coarser mesh of k-points may change the gradient by up to a quarter, or by 0.04 × 10²¹ V/m² where it is small.", "The remaining notes are on the crystal's structure and ground state.", "The ground state's bands, in r²SCAN, touch or overlap only slightly, and that functional can close a real gap."]}, "run_times": {"this_property": ["r²SCAN single point with electric field gradients, 2 runs (32 atoms, spin-polarised): 62 s (108 k-points) and 2.1 min (210 k-points) on 16 vCPUs (AMD EPYC).", "r²SCAN single point (32 atoms, 180 k-points, spin-polarised): 1.9 min on 16 vCPUs (AMD EPYC).", "Together these used 81 vCPU-minutes."]}}